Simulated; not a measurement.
{"formula": "Sr6TaO8", "space_group": "Fm-3m", "property": "surface energy and work function", "of": {"face": "(1 1 1)", "termination": "half a plane of Sr, with O at 1.47 Å beneath it as cut"}, "method": {"name": "r²SCAN on a slab", "program": "dft", "known_error": "In our r²SCAN tests on four faces of Fe and Ni, work functions were 0.25 to 1.0 eV too low, and Fe's mean surface energy matched measurement; other magnets' are untested."}, "notes": ["The slab was started in the crystal's magnetic order, and no other was tried at the face.", "The surface stress is rough: in our test on one face of a metal, it went from 0.8 to 1.9 N/m with the mesh and the thickness.", "The cut leaves half of one plane on each side, and a face that ends in a whole plane can have very different values.", "The cut breaks 20.0 Sr–O (2.55 to 2.60 Å) bonds per nm², for the two new faces together.", "The slab is bare and stoichiometric. A learned potential (PET-OMat) chose its cut and starting positions, from which r²SCAN relaxed it. A reconstruction may have been missed, and no other thickness was tried.", "The values leave out spin–orbit coupling.", "The remaining notes are on the crystal's structure and ground state.", "Without a U, r²SCAN can turn an insulating oxide or halide with moments into a metal.", "r²SCAN can give a metal moments that are too large, or that the real one lacks, and can choose the wrong order."], "caution": "Some of these results are doubtful; see the notes after them.", "structure": {"cell": {"a": 10.187}, "sites": [["Sr", "24d", 0, 0.25, 0.25], ["Ta", "4a", 0, 0, 0], ["O", "8c", 0.25, 0.25, 0.25], ["O", "24e", 0.1972, 0, 0]], "relaxed_in": "r²SCAN", "starting_structure": "a calculated one from the Alexandria database", "slab": {"atoms": 60, "thickness_A": 11.8, "surface_cell": {"a": 7.2, "b": 12.48, "gamma": 90.0}}}, "values": {"surface_energy_J_per_m2": 0.54, "work_function_eV": null, "tensile_surface_stress_averaged_over_directions_N_per_m": 0.8, "outer_atoms_move_out_from_slab_middle_A": {"Sr": -0.21}}, "ground_state": {"method": "r²SCAN", "program": "dft", "energy_above_hull_meV_per_atom": 63, "magnetic_order": "ferromagnetic", "kind_of_order_is_decided_in_this_method": false}, "notes_on_the_results": {"notes": ["Those differ slightly, which adds to the error of any difference between the runs, and can by itself fail a check.", "The crystal has next to no gap, but the slab has one of 0.42 eV, and its Fermi level is taken at the middle of that. So its levels are unreliable, and aren't given as values.", "By its gap, even the slab's middle seems to have lost the crystal's carriers. So the surface energy and stress may depend on the slab's thickness, and needn't be a thick crystal's.", "The remaining notes are on the crystal's structure and ground state.", "The magnetic order is undecided, since a rougher run with opposed spins, which are slight within the atomic spheres, ended near or below parallel spins and wasn't followed up.", "The ground state's Fermi level lies about 1.1 eV above a gap of about 3.3 eV, with 1 electron between them for every 15 atoms."]}, "run_times": {"this_property": ["The learned potential PET-OMat, first guess at the structure, which DFT may not use (15 atoms): 8 s on 4 vCPUs (Intel Xeon).", "The learned potential PET-OMat, screening and relaxations of candidate slabs, 4 runs: from 63 s (at most 96 atoms, 1 face) to 4.3 min (at most 96 atoms, 8 faces) on 16 vCPUs (AMD EPYC), summing to 9.1 min.", "r²SCAN relaxation in a fixed cell (45 atoms, 25 k-points, spin-polarised, cell with vacuum, 7 steps): 23 min on 16 vCPUs (Intel Xeon).", "r²SCAN single point (45 atoms, 64 k-points, spin-polarised, cell with vacuum): 24 min on 16 vCPUs (Intel Xeon).", "r²SCAN single point, 7 runs (spin-polarised): from 92 s (30 atoms, 416 k-points) to 13 min (90 atoms, 32 k-points, cell with vacuum) on 16 vCPUs, summing to 26 min.", "r²SCAN relaxation in a fixed cell, 3 runs (spin-polarised, cell with vacuum): from 3.8 min (60 atoms, 15 k-points, 6 steps) to 21 min (90 atoms, 15 k-points, 8 steps) on 16 vCPUs, summing to 29 min.", "r²SCAN single point with band energies (60 atoms, 40 k-points, bands at 14 k-points, spin-polarised, cell with vacuum): 7.2 min on 16 vCPUs (Intel Xeon).", "Together these used 32 vCPU-hours.", "These runs were for 4 cuts of its faces together."]}}